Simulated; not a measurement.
{"formula": "Na4HgP2", "space_group": "R-3m", "property": "point defect", "of": {"defect": "interstitial H"}, "method": {"name": "r²SCAN+rVV10 supercell at one k-point, searched from several starting structures in PBEsol, corrected for its size, and set against HSE06's band edges", "program": "VASP 6.6.1, with our DFT code for the band edges and the permittivity, and pydefect 0.10.1 for the correction"}, "notes": ["Charges from +1 to −1 were calculated, in a supercell of 56 atoms whose images lie 9.9 Å apart. There, at one mean-value k-point, away from Γ, VASP relaxed ten defect structures with PBEsol, and then, with r²SCAN+rVV10, the best at each charge that the defect held. A relaxation stops, often at its first step in the second functional, once it is predicted to gain under 4 meV more in the first or 8 meV in the second, and that gain is counted. One that runs out of steps may have up to 50 meV left. The size correction (after Kumagai and Oba) uses a static permittivity of 6.9 to 11.9 by axis.", "H₂ is taken as no richer than at 1000 K and 1 bar, and all else is at 0 K.", "Only its likeliest places were calculated, so a lower one may have been missed. Only the nearest neighbours are listed, so longer bonds may be left out.", "The remaining notes are on the crystal's structure and ground state.", "Without spin–orbit coupling, a narrow gap in r²SCAN+rVV10 of a compound of Sb, Te, Hg or Tl can be too wide as well as too narrow."], "caution": "Some of these results are doubtful; see the notes after them.", "values": {"host_band_gap_eV": 1.58, "stable_charges": null, "transition_levels": [{"charges": "+1/0", "above_valence_band_eV": null, "below_conduction_band_eV": null}, {"charges": "0/-1", "above_valence_band_eV": null, "below_conduction_band_eV": null}], "formation_energy_with_fermi_level_at_valence_band_top_eV": {"+1": 0.34, "0": null, "-1": 2.47}, "formation_energy_with_fermi_level_in_mid_gap_eV": null, "growth_for_these_energies": {"favours_the_defect": "most", "chemical_potentials_from_elements_at_0_K_eV": {"H": -0.71}, "in_equilibrium_with": ["H₂ gas at 1000 K and 1 bar"]}, "unpaired_electrons": {"+1": 0, "0": 1, "-1": 0}}, "structure": {"cell": {"a": 4.949, "c": 25.442}, "sites": [["Na", "6c", 0, 0, 0.2066], ["Na", "6c", 0, 0, 0.4019], ["Hg", "3a", 0, 0, 0], ["P", "6c", 0, 0, 0.0937]], "relaxed_in": "r²SCAN+rVV10", "starting_structure": "a measured one from the Crystallography Open Database"}, "ground_state": {"method": "r²SCAN+rVV10", "program": "our DFT code", "energy_above_hull_meV_per_atom": 0, "magnetic_order": "none"}, "notes_on_the_results": {"notes": ["Aligned by the mean electrostatic potential, HSE06's valence-band top lies 0.25 eV below r²SCAN+rVV10's, and its conduction-band bottom 0.16 eV above r²SCAN+rVV10's, whose gap is 1.17 eV with the supercell's settings. These values leave out spin–orbit coupling, which narrows the ground state's gap by 0.06 eV. Unless it is said below, a deep level stays put while those edges move, so its depth changes by that edge's shift.", "The charges' crossing (+1/−1) lies 1.06 eV above the valence-band top.", "At a charge of +1, it has 1 P at 1.44 Å. At a charge of −1, it has 2 Hg at 2.13 to 2.26 Å and 2 Na at 2.24 to 2.27 Å. At a charge of 0 the defect has the localised electron. 33% of its orbital is on one Hg, with 23% in all on two P and 6% on another Hg, up to 4.6 Å away. The first Hg's 2 bonds to P, of 2.34 to 2.44 Å, lengthen by between 0.03 and 0.06 Å. The angle between those two bonds closes from 173° to 159°.", "The following capture's numbers are only for information, and aren't settled, since the energy of one of its two charges isn't. At a charge of 0 the defect can capture a hole from the valence-band top, which frees 0.86 eV. The atoms then move, by 4.3 amu^½ Å in mass-weighted distance, and give 0.38 eV to phonons, so the emission peaks at 0.47 eV. Of that relaxation, 0.14 eV is the correction for the cell's size, mostly for the ions' polarisation beyond it. The motion and its forces are only those within the cell. By the forces that set off that motion, the phonons' mean energy is 35 meV, and so the Huang–Rhys factor is 11. That makes the band 0.27 eV wide at half its height in the cold, and 0.36 eV at 300 K. The two states' parabolas cross 0.15 eV up, which is the classical barrier to capture without light. Any error in HSE06's gap passes into these energies.", "At a charge of 0 the electron is loosely trapped. In our tests such ones came out up to 1.1 eV deeper than in HSE06, so that charge's energy and levels aren't settled. That charge may be the lowest in mid-gap, so the energy there isn't settled.", "These numbers aren't settled, and are only for information. The charges that came out stable are +1, 0 and −1. With the Fermi level at the valence-band top, the formation energy came out at 1.20 eV at a charge of 0. A localised carrier's energy is from an orbital of the distorted cell without it, and moves with its band edge from r²SCAN to HSE06. Counted from the valence-band top, the runs put the level (+1/0) at 0.86 eV and the level (0/−1) at 1.27 eV. In mid-gap the formation energy came out at 1.13 eV."], "on_the_method": {"known_error": "This sort of defect wasn't checked systematically, but donors' levels deeper than 0.1 eV were 0.4 eV from measured ones on average, and anion vacancies' 0.6 eV; formation energies were 0.5 eV off for Schottky and Frenkel pairs, nearly all in halides, and a like calculation of neutral oxygen vacancies was 0.8 eV off."}}, "run_times": {"this_property": ["Our DFT code, r²SCAN single point, 2 runs (7 atoms): 5 s (50 k-points) and 8 s (256 k-points) on 4 vCPUs (AMD EPYC).", "Our DFT code, r²SCAN single point with band energies, 4 runs (7 atoms, 50 k-points): from 6 s (bands at 19 k-points) to 8 s (bands at 56 k-points) on 4 vCPUs (AMD EPYC), summing to 28 s.", "Our DFT code, HSE06 single point with band energies (7 atoms, 108 k-points, bands at 3 k-points): 36 s on 16 vCPUs (Intel Xeon).", "Our DFT code, r²SCAN single point with band energies (7 atoms, 108 k-points, bands at 4 k-points): 7 s on 4 vCPUs (Intel Xeon).", "Our DFT code, r²SCAN DFPT Γ-point phonons, permittivity and Born charges with their ground state (7 atoms, 108 k-points, further k-points of its own for the field's response): 50 s on 16 vCPUs (Intel Xeon).", "pydefect, finite-size charge corrections, 16 runs: 2 to 3 s each on 4 vCPUs (AMD EPYC), summing to 41 s.", "Its runs, timed or not, include those on the perfect crystal, and any on an element, but not those behind its hull of competing phases."]}}